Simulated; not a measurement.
{"formula": "Na2TaCl6", "space_group": "P2_1/c", "property": "magnetic ground state among collinear orders", "method": {"name": "r²SCAN+rVV10", "program": "dft", "known_error": "On insulators without a U in our tests, it told rightly whether a magnet has a net moment or is an antiferromagnet in 124 of 135, missed measured ordered moments by 0.4 μB on average, and gave an order to 9 of 22 that really have none. Its competing phases and elements may have used any of our builds. Put on one zero, their energies agreed within 0.13 meV per atom in nine of ten, but about one magnetic run in fifty ended in another state."}, "notes": ["The moments are spins alone, and a site's is that within a sphere whose radius is about 0.4 of its atom's shortest bond. That holds only a third to three quarters of a 4d or 5d ion's spin.", "The values with spin–orbit coupling rest on a further run, with no atom moved and the spins started along c. All the others leave it out.", "Without a U, the gap in r²SCAN+rVV10 of a compound with moments on an open d shell can be several times too narrow.", "The magnetic orders were compared without spin–orbit coupling, which is strong on Ta, and can change which is lowest."], "caution": "Some of these results are doubtful; see the notes after them.", "structure": {"cell": {"a": 6.507, "b": 6.854, "c": 11.131, "beta": 121.18}, "sites": [["Na", "4e", 0.3133, 0.1045, 0.7741], ["Ta", "2a", 0, 0, 0], ["Cl", "4e", 0.0983, 0.034, 0.2404], ["Cl", "4e", 0.2249, 0.7038, 0.0624], ["Cl", "4e", 0.3608, 0.1856, 0.06]], "relaxed_in": "r²SCAN+rVV10", "starting_structure": "a calculated one from the Alexandria database"}, "values": {"magnetic_order": "ferromagnetic", "kind_of_order_is_decided_in_this_method": false, "net_moment_μB_per_formula_unit": 1.0, "magnetisation_T": 0.055, "site_moments_μB": {"Ta": 0.55}, "with_spin_orbit": {"sizes_of_spin_moments_μB": {"Ta": 0.53}, "net_spin_moment_μB_per_formula_unit": 0.97}, "without_it_on_the_same_k_points": {"sizes_of_spin_moments_μB": {"Ta": 0.55}, "net_spin_moment_μB_per_formula_unit": 1.0}, "list_of_orders": [{"order": "parallel spins", "energy_meV_per_magnetic_atom": 0}, {"order": "spins opposed in all of the Ta–Ta pairs at 6.51 Å, all at 6.54 Å and none at 6.85 Å", "energy_meV_per_magnetic_atom": 0.5}, {"order": "spins opposed in none of the Ta–Ta pairs at 6.51 Å, half at 6.54 Å and none at 6.85 Å", "energy_meV_per_magnetic_atom": 0.7}, {"order": "spins opposed in none of the Ta–Ta pairs at 6.51 Å, half at 6.54 Å and all at 6.85 Å", "energy_meV_per_magnetic_atom": 1.1}]}, "ground_state": {"method": "r²SCAN+rVV10", "program": "dft", "energy_above_hull_meV_per_atom": 40}, "notes_on_the_results": {"notes": ["By their coarse meshes of k-points, the list's energies can be several meV off.", "The magnetic order is undecided, since the lowest states are too close to rank with confidence. One of them has opposed spins and no net moment, and the values are for another.", "This is the lowest state found from nine collinear starts. The list's distances and energies, per Ta, are from rougher runs with fewer k-points, on the structure relaxed from parallel spins. With the full k-points, and relaxed only where that promised a gain, the best other state lies 0.5 meV per Ta higher. The gap depends on the order: in r²SCAN+rVV10 and on the same k-points, another state, with opposed spins and no net moment, has a gap that is 0.10 eV wider. The list leaves out further states, from +1.4 up."]}}